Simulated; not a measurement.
{"formula": "TaPtGe", "space_group": "Pnma", "property": "plasma frequency and Fermi velocity", "method": {"name": "r²SCAN", "program": "The DFT code and BoltzTraP2 26.3.1", "known_error": "In our tests on 28 metals, its plasma frequencies missed the measured ones by 13% in the median and were mostly too high, most of all in the magnets Fe and FeSn, at 1.7 and 2.6 times the measured."}, "notes": ["BoltzTraP2 interpolated the bands from 9188 irreducible k-points. The sums over the Fermi surface are at 300 K, without spin–orbit coupling. The plasma frequency is Drude's, unscreened. All electrons are taken to have one mean free path λ, which isn't calculated. Correlations that make electrons heavier are left out."], "values": {"plasma_frequency_eV": 2.91, "rms_fermi_velocity_1e5_m_per_s": 3.32, "resistivity_times_mean_free_path_1e-16_ohm_m2": 20.5, "lowest_plasma_frequency_eV": 2.5, "highest_plasma_frequency_eV": 3.23, "resistivity_times_mean_free_path_along_best_axis_1e-16_ohm_m2": 16.8, "resistivity_times_mean_free_path_along_worst_axis_1e-16_ohm_m2": 27.8}, "structure": {"cell": {"a": 6.53, "b": 3.846, "c": 7.632}, "sites": [["Ta", "4c", 0.0232, 0.25, 0.1571], ["Pt", "4c", 0.1591, 0.25, 0.5731], ["Ge", "4c", 0.2755, 0.25, 0.8742]], "relaxed_in": "r²SCAN", "starting_structure": "a calculated one from the Alexandria database"}, "ground_state": {"method": "r²SCAN", "program": "dft", "energy_above_hull_meV_per_atom": 93, "magnetic_order": "none"}, "notes_on_the_results": {"notes": ["The plasma frequency is 3.23 eV along a, 2.95 along c and 2.50 along b, with a root mean square of 2.91. On their own k-mesh, these sums have 0.47 states per eV and atom at the Fermi level.", "The resistivity times λ is 16.8 × 10⁻¹⁶ Ω m² along a, 19.8 along c and 27.8 along b, with a harmonic mean of 20.5."]}, "run_times": {"this_property": ["r²SCAN single point with band energies, 17 runs (12 atoms, 240 k-points): from 13 s (bands at 84 k-points) to 2.0 min (bands at 1,532 k-points) on 16 vCPUs (Intel Xeon), summing to 13 min.", "BoltzTraP2, band interpolation and Boltzmann transport, 4 runs (12 atoms, 4 bands): from 4 s (84 irreducible k-points) to 11 s (1,232 irreducible k-points) on 4 vCPUs (AMD EPYC), summing to 25 s.", "BoltzTraP2, band interpolation and Boltzmann transport, 2 runs (12 atoms, 4 bands): 31 s (3,312 irreducible k-points) and 4.5 min (9,188 irreducible k-points) on 32 vCPUs (AMD EPYC).", "Together these used 6.2 vCPU-hours."]}}